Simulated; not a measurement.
{"formula": "V4GaAl3", "space_group": "C2/m", "property": "magnetic ground state among collinear orders", "method": {"name": "r²SCAN", "program": "dft", "known_error": "On metals of V to Ni other than oxides and halides in our tests, it told rightly whether a magnet has a net moment or is an antiferromagnet in 82 of 96, made strong magnets' net moments 14% too large on average, and gave moments to 13 of 22 that have no magnetic order. Its competing phases and elements may have used any of our builds. Put on one zero, their energies agreed within 0.13 meV per atom in nine of ten, but about one magnetic run in fifty ended in another state."}, "notes": ["The moments are spins alone, and a site's is that within a sphere whose radius is about 0.4 of its atom's shortest bond.", "A label such as V1 counts that element's sites, in the structure's order.", "Plain r²SCAN's moments in the antiferromagnetic metals that we tested were about right where the measured ones are large, but 1 to 2 μB too high where those are about 2 μB or less. Plain r²SCAN also gives moments, small or large, to many metals that have no magnetic order.", "r²SCAN's large moments on V made several metals' volumes over 5% too large in our tests."], "caution": "Some of these results are doubtful; see the notes after them.", "values": {"magnetic_order": "antiferromagnetic", "kind_of_order_is_decided_in_this_method": true, "net_moment_μB_per_formula_unit": 0.0, "site_moments_μB": {"V1": [1.52, -1.52], "V2": [1.53, -1.53]}, "list_of_orders": [{"order": "the ground state's order (spins opposed in all of the V2–V2 pairs at 2.68 Å and all at 4.04 Å)", "energy_meV_per_magnetic_atom": -90}, {"order": "spins opposed in all of the V2–V2 pairs at 2.68 Å and none at 4.04 Å", "energy_meV_per_magnetic_atom": -40}, {"order": "no moments", "energy_meV_per_magnetic_atom": 0}]}, "structure": {"cell": {"a": 9.071, "b": 3.489, "c": 8.168, "beta": 116.79}, "sites": [["V", "4i", 0.2499, 0, 0.3743], ["V", "4i", 0.2508, 0, 0.8761], ["Ga", "2a", 0, 0, 0], ["Al", "2c", 0, 0, 0.5], ["Al", "4i", 0.4996, 0, 0.7502]], "relaxed_in": "r²SCAN", "starting_structure": "a calculated one from the Alexandria database"}, "ground_state": {"method": "r²SCAN", "program": "dft", "energy_above_hull_meV_per_atom": 32}, "notes_on_the_results": {"notes": ["By their coarse meshes of k-points, the list's energies can be several meV off.", "Spins are opposed in all of the V2–V2 pairs at 2.68 Å and in all of the V1–V2 pairs at 2.69 Å. The spins form alternating (1 0 −1) layers, 1.8 Å apart.", "This is the lowest state found from 39 collinear starts. The list's distances and energies, per V, are from rougher runs with fewer k-points, on one structure close to the final one. With the two compared states relaxed and with the full k-points, this state lies 55 meV per V below the state without moments."]}}